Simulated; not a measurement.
{"formula": "MnPdTeO6", "space_group": "P-31c", "property": "electric field gradients and quadrupole couplings", "method": {"name": "r²SCAN+U (U = 1.7 eV on Mn)", "program": "dft", "known_error": "In our tests on 74 crystals, none a known magnet or with a U, 83 quadrupole couplings lay typically 10% from the measured ones, but small ones can be far off, and in four salts with nearly degenerate d orbitals Fe's Mössbauer splittings were mostly 1.6 to 3 times too large."}, "notes": ["The gradients are for atoms at rest. Vzz is the tensor's principal value of largest size. A coupling is the size of eQVzz/h, for the isotope's tabulated quadrupole moment Q (Stone, IAEA, INDC(NDS)-0833, 2021).", "Spin–orbit coupling is left out, which can move the gradients at and beside Te. In our tests it moved some heavy elements' by next to nothing, and Bi's in Bi₂Se₃ by over half.", "The gradients are those of the magnetic state, whose order, uneven filling of the orbitals or slight distortion can give a site a gradient or an asymmetry that the structure's symmetry forbids. Where it makes a site's atoms differ, the largest is given. An NQR line leaves out the hyperfine field of that order, which would split it.", "The remaining notes are on the crystal's structure and ground state.", "In our tests on oxides of divalent Mn or Ni, the gap in r²SCAN with a U was mostly too narrow, by up to 1.8 eV.", "r²SCAN+U can choose the wrong magnetic order, or give one to a crystal that really has none."], "caution": "The crystal's structure or ground state is in some doubt; see the notes after the results.", "values": {"sites": {"Mn": {"Vzz_1e21_V_per_m2": -0.94, "asymmetry": 0.04, "Vzz_axis": "along c", "isotope": "55Mn", "quadrupole_coupling_size_MHz": 7.51, "highest_NQR_line_MHz": 2.25}, "Pd": {"Vzz_1e21_V_per_m2": null}, "Te": {"Vzz_1e21_V_per_m2": 5.44, "asymmetry": 0.02}, "O": {"Vzz_1e21_V_per_m2": -14.5, "asymmetry": 0.31, "isotope": "17O", "quadrupole_coupling_size_MHz": 8.95, "highest_NQR_line_MHz": 2.64}}}, "structure": {"cell": {"a": 5.121, "c": 9.242}, "sites": [["Mn", "2b", 0, 0, 0], ["Pd", "2c", "1/3", "2/3", 0.25], ["Te", "2d", "2/3", "1/3", 0.25], ["O", "12i", 0.0089, 0.3587, 0.6347]], "relaxed_in": "r²SCAN+U (U = 1.7 eV on Mn)", "starting_structure": "a calculated one from the Alexandria database"}, "ground_state": {"method": "r²SCAN+U", "program": "dft", "energy_above_hull_meV_per_atom": 0, "magnetic_order": "antiferromagnetic"}, "notes_on_the_results": {"notes": ["In 10²¹ V/m², Vzz comes out as −1.7 (asymmetry 0.01) at Pd. That isn't given as a value, since it's what is left of large parts that cancel, on which our codes have disagreed.", "Among the atoms of Mn, Vzz lies along 2 different directions.", "By Löwdin's projections, Mn's d orbitals hold 5.14 electrons, and dxy + dx²−y² − (dxz + dyz)/2 − dz² is −0.02, with z along the axis of Vzz. These counts move charge from anions to cations, so they compare only between sites with like neighbours, and to about 0.03 electron. A positive imbalance makes Vzz more positive, but uneven p orbitals, which aren't counted, often outweigh it.", "The remaining notes are on the crystal's structure and ground state.", "A non-collinear magnetic order, of which none was calculated, is likely to be lower."]}, "run_times": {"this_property": ["r²SCAN+U single point with electric field gradients (72 atoms, 64 k-points, spin-polarised): 5.0 min on 16 vCPUs (AMD EPYC).", "r²SCAN+U single point (72 atoms, 64 k-points, spin-polarised): 7.2 min on 16 vCPUs (AMD EPYC).", "Together these used 3.3 vCPU-hours."]}}